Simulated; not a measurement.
{"material": "IrGe on 3C-SiC(110)", "family": "contacts to silicon carbide", "design": {"semiconductor": "3C-SiC", "face": "(110)", "contact": "IrGe"}, "name": "IrGe on 3C-SiC(110)", "semiconductor": "3C-SiC", "semiconductor_face": "(110)", "contact": "IrGe", "contact_structure": "MnP type", "contact_space_group": "Pnma", "spin": "none, so any magnetic order is left out", "terminating_element": null, "segregated_element": null, "method": "Periodic cells of alternating semiconductor and contact, each with two interfaces and its own orientation of the contact, which takes the strain. The learned potential PET-MAD chose each cell's endings and arrangement. Our DFT code then relaxed all but the semiconductor's middle in r²SCAN (PAW, 480 eV). A barrier joins r²SCAN's Fermi level to the bulk's HSE06 band edges through the electrostatic potential in that middle, with spin–orbit coupling in the valence edge. It and the interface energy are means of the cell's two interfaces. The interface energy is against the bulk semiconductor and the strained contact, whose strain energy is the learned potential's, at the chemical potentials given, which are in the middle of any range that is left free, and against the pure element for any added atoms. That with no reservoir has each cell at the potentials that favour it least, of those that the two crystals allow. A relaxation has settled once its forces are under 0.12 eV/Å and the next step promises under 0.03 eV, or once they are under 0.35 eV/Å and two steps have gained under 0.03 eV.", "check_against_measurements": {"summary": "This method failed its comparison with measurements on such contacts. Against 8 published barriers of cleanly laid or reacted contacts on bare 6H-SiC, it was 0.39 eV off (root mean square), and 0.18 eV too high on average. Seven more, on oxygen-covered 3C-SiC, were 0.71 eV too low. Over all 15, the difference between two contacts was 0.51 eV off, which is worse than the 0.41 eV of predicting none, and had the right sign in only 12 of 23 pairs that differ by 0.2 eV or more. Most compounds, and interface energies, are unchecked. The calculated gaps are 0.11 to 0.14 eV under the measured ones in Hara's thesis (Kyoto University). So these values are this method's, and aren't known to be a real contact's.", "properties": {}}, "notes": ["every interface is clean and at 0 K; the search lets the outer 3 to 4 Å of each crystal mix, which for a reactive metal can take up most or all of the contact, as that may be only 11 Å thick", "the search is short and can miss the lowest arrangement, and the barriers have no image lowering or band bending", "the k-mesh is shifted to leave out the zone's centre, so states at a band's very edge aren't sampled; a negative barrier means that the Fermi level lies in the band, and its size is rough", "VASP supplied the band edges' small steps from the k-mesh to the true extrema, and the spin–orbit shift"], "electron_barrier_eV": 0.98, "hole_barrier_eV": 1.24, "hse06_band_gap_eV": 2.22, "interface_energy_J_per_m2": 1.83, "interface_energy_with_no_reservoir_J_per_m2": 2.01, "values_are": "means over the cells", "cells_without_a_result": 0, "barrier_standard_error_eV": 0.16, "barrier_standard_error_is": "from the 0.27 eV by which such a contact's cells usually scatter", "chemical_potentials_against_the_elements_eV": {"Si": -0.36, "C": -0.36, "Ir": -0.33, "Ge": -0.33}, "cells": [{"contact_face": "(001)", "contact_strains_percent": [5.4, -4.2], "area_angstrom2": 40.2, "formula": "C39Ge19Ir19Si42", "electron_barrier_eV": 0.87, "hole_barrier_eV": 1.35, "interface_energy_J_per_m2": 1.65, "rough_electron_barriers_at_the_semiconductors_upper_and_lower_faces_from_the_field_in_its_middle_eV": [1.12, 0.62], "k_mesh": [6, 4, 1], "largest_force_eV_per_angstrom": 0.066, "relaxation_settled": true, "thickest_mixed_layer_angstrom": 0.0, "contact_atoms": 38, "contact_atoms_over_3.6_angstrom_from_the_semiconductors": 24, "structure_from_the_learned_potential": {"lattice_angstrom": [[3.079, 4.354, 0.0], [-6.157, 4.354, 0.0], [1.878, -0.183, 36.309]], "species": ["Ir", "Ir", "Ge", "Ge", "Ge", "Ge", "Ir", "Ir", "Ir", "Ir", "Ge", "Si", "Si", "Si", "Si", "Si", "C", "C", "Si", "C", "Si", "C", "C", "Si", "C", "Si", "Si", "C", "Si", "C", "Si", "C", "Si", "C", "Si", "C", "Si", "C", "Si", "C", "Si", "C", "Si", "C", "Si", "C", "Si", "C", "Si", "C", "Si", "C", "Si", "C", "Si", "C", "Si", "C", "Si", "C", "Si", "C", "Si", "C", "Si", "C", "Si", "C", "Si", "C", "Si", "C", "Si", "C", "Si", "C", "C", "Si", "C", "Si", "C", "Si", "C", "Si", "Si", "C", "C", "Si", "Si", "C", "C", "Si", "Ge", "Ir", "Ge", "Ir", "Ir", "Ge", "Ge", "Ge", "Ge", "Ir", "Ir", "Ir", "Ir", "Ge", "Ge", "Ge", "Ge", "Ir", "Ir", "Ir", "Ir", "Ge", "Ge", "Ge", "Ge", "Ir", "Ir"], "cartesian_positions_angstrom": [[-0.289, 0.498, -14.369], [-3.293, 2.699, -14.407], [0.306, 4.716, -13.774], [-2.683, 6.877, -13.765], [-2.399, 4.194, -12.703], [0.102, 1.605, -12.322], [1.602, 3.438, -12.044], [-4.752, 3.748, -11.81], [-1.739, 1.487, -10.706], [-1.533, 5.508, -10.668], [-3.967, 5.829, -10.608], [-0.136, 3.729, -10.289], [-2.903, 3.51, -10.218], [2.949, 4.223, -10.101], [-1.541, 6.5, -8.513], [-1.556, 2.157, -8.454], [0.02, 3.197, -8.464], [-3.072, 7.67, -8.446], [-4.59, 6.548, -8.39], [-3.103, 3.244, -8.377], [-0.005, 4.348, -6.963], [-1.548, 5.43, -6.946], [1.535, 5.422, -6.93], [-3.079, 4.358, -6.919], [-4.607, 5.442, -6.899], [0.005, 0.018, -6.912], [-1.534, 6.525, -5.397], [-3.08, 3.263, -5.385], [-4.618, 6.544, -5.372], [-3.072, 7.62, -5.39], [-1.545, 2.177, -5.388], [-0.006, 3.268, -5.403], [-3.079, 4.354, -3.848], [-1.539, 5.442, -3.848], [-6.157, 4.354, -3.848], [-4.618, 5.442, -3.848], [0.0, 4.354, -3.848], [-1.539, 1.088, -3.848], [-1.539, 6.531, -2.309], [-3.079, 3.265, -2.309], [-4.618, 6.531, -2.309], [-3.079, 7.619, -2.309], [-1.539, 2.177, -2.309], [0.0, 3.265, -2.309], [-3.079, 4.354, -0.77], [-1.539, 5.442, -0.77], [-6.157, 4.354, -0.77], [-4.618, 5.442, -0.77], [0.0, 4.354, -0.77], [-1.539, 1.088, -0.77], [-1.539, 6.531, 0.77], [-3.079, 3.265, 0.77], [-4.618, 6.531, 0.77], [-3.079, 7.619, 0.77], [-1.539, 2.177, 0.77], [0.0, 3.265, 0.77], [-3.079, 4.354, 2.309], [-1.539, 5.442, 2.309], [-6.157, 4.354, 2.309], [-4.618, 5.442, 2.309], [0.0, 4.354, 2.309], [-1.539, 1.088, 2.309], [-1.539, 6.531, 3.848], [-3.079, 3.265, 3.848], [-4.618, 6.531, 3.848], [-3.079, 7.619, 3.848], [-1.539, 2.177, 3.848], [0.0, 3.265, 3.848], [-3.08, 4.355, 5.401], [-1.539, 5.445, 5.405], [-6.156, 4.352, 5.391], [-4.618, 5.443, 5.392], [0.0, 4.354, 5.384], [-1.54, 1.086, 5.372], [-1.54, 2.177, 6.91], [-0.004, 3.263, 6.906], [-3.075, 7.621, 6.923], [1.547, 2.177, 6.943], [-3.077, 3.266, 6.944], [-1.546, 6.537, 6.966], [1.528, 5.417, 8.4], [-0.02, 4.371, 8.438], [-4.594, 5.426, 8.49], [0.007, 0.008, 8.473], [-3.062, 4.342, 8.503], [-1.556, 5.462, 8.543], [-0.026, 3.207, 9.854], [1.564, 2.234, 9.996], [-1.46, 2.05, 9.994], [-3.081, 7.7, 10.009], [-3.032, 3.179, 10.016], [-1.574, 6.573, 10.153], [0.166, 3.984, 11.624], [-0.668, 0.417, 11.632], [-3.126, 4.207, 11.67], [-4.365, 6.257, 12.358], [-1.438, 5.677, 12.523], [-2.184, 8.137, 13.178], [-2.016, 1.53, 13.325], [0.765, 2.567, 14.47], [-2.411, 4.41, 14.551], [-0.076, 4.785, 15.217], [-2.956, 6.783, 15.045], [-1.398, 2.434, 15.593], [-4.647, 4.718, 15.548], [2.155, 4.373, 16.381], [-0.885, 6.76, 16.456], [-0.543, 3.827, 17.538], [-3.607, 6.027, 17.442], [0.091, 1.401, 18.199], [-3.002, 3.648, 18.302], [1.61, 3.597, 18.757], [-1.475, 5.816, 18.768], [-2.033, 1.69, 19.471], [-5.182, 3.835, 19.538], [0.666, 2.235, 20.569], [-2.435, 4.484, 20.624], [0.028, 4.739, 21.29], [-3.039, 6.869, 21.407]]}, "structure_relaxed_in_r2scan": {"lattice_angstrom": [[3.079, 4.354, 0.0], [-6.157, 4.354, 0.0], [1.886, -0.082, 36.232]], "species": ["Ir", "Ir", "Ge", "Ge", "Ge", "Ge", "Ir", "Ir", "Ir", "Ir", "Ge", "Si", "Si", "Si", "Si", "Si", "C", "C", "Si", "C", "Si", "C", "C", "Si", "C", "Si", "Si", "C", "Si", "C", "Si", "C", "Si", "C", "Si", "C", "Si", "C", "Si", "C", "Si", "C", "Si", "C", "Si", "C", "Si", "C", "Si", "C", "Si", "C", "Si", "C", "Si", "C", "Si", "C", "Si", "C", "Si", "C", "Si", "C", "Si", "C", "Si", "C", "Si", "C", "Si", "C", "Si", "C", "Si", "C", "C", "Si", "C", "Si", "C", "Si", "C", "Si", "Si", "C", "C", "Si", "Si", "C", "C", "Si", "Ge", "Ir", "Ge", "Ir", "Ir", "Ge", "Ge", "Ge", "Ge", "Ir", "Ir", "Ir", "Ir", "Ge", "Ge", "Ge", "Ge", "Ir", "Ir", "Ir", "Ir", "Ge", "Ge", "Ge", "Ge", "Ir", "Ir"], "cartesian_positions_angstrom": [[-0.238, 0.406, -14.333], [-3.253, 2.614, -14.412], [0.34, 4.617, -13.787], [-2.621, 6.768, -13.73], [-2.387, 4.093, -12.692], [0.088, 1.618, -12.346], [1.632, 3.394, -12.012], [-4.738, 3.728, -11.819], [-1.779, 1.486, -10.739], [-1.552, 5.525, -10.645], [-4.001, 5.776, -10.576], [-0.08, 3.828, -10.25], [-2.871, 3.526, -10.198], [2.955, 4.226, -10.107], [-1.554, 6.512, -8.498], [-1.555, 2.164, -8.462], [0.011, 3.203, -8.463], [-3.079, 7.681, -8.448], [-4.596, 6.555, -8.383], [-3.107, 3.235, -8.372], [-0.008, 4.354, -6.956], [-1.554, 5.432, -6.94], [1.534, 5.426, -6.936], [-3.082, 4.356, -6.914], [-4.607, 5.445, -6.894], [0.005, 0.024, -6.911], [-1.538, 6.527, -5.395], [-3.082, 3.263, -5.381], [-4.617, 6.544, -5.372], [-3.074, 7.623, -5.389], [-1.546, 2.18, -5.392], [-0.006, 3.268, -5.401], [-3.079, 4.354, -3.848], [-1.539, 5.442, -3.848], [-6.157, 4.354, -3.848], [-4.618, 5.442, -3.848], [0.0, 4.354, -3.848], [-1.539, 1.088, -3.848], [-1.539, 6.531, -2.309], [-3.079, 3.265, -2.309], [-4.618, 6.531, -2.309], [-3.079, 7.619, -2.309], [-1.539, 2.177, -2.309], [0.0, 3.265, -2.309], [-3.079, 4.354, -0.77], [-1.539, 5.442, -0.77], [-6.157, 4.354, -0.77], [-4.618, 5.442, -0.77], [0.0, 4.354, -0.77], [-1.539, 1.088, -0.77], [-1.539, 6.531, 0.77], [-3.079, 3.265, 0.77], [-4.618, 6.531, 0.77], [-3.079, 7.619, 0.77], [-1.539, 2.177, 0.77], [0.0, 3.265, 0.77], [-3.079, 4.354, 2.309], [-1.539, 5.442, 2.309], [-6.157, 4.354, 2.309], [-4.618, 5.442, 2.309], [0.0, 4.354, 2.309], [-1.539, 1.088, 2.309], [-1.539, 6.531, 3.848], [-3.079, 3.265, 3.848], [-4.618, 6.531, 3.848], [-3.079, 7.619, 3.848], [-1.539, 2.177, 3.848], [0.0, 3.265, 3.848], [-3.085, 4.356, 5.4], [-1.543, 5.446, 5.408], [-6.164, 4.353, 5.392], [-4.624, 5.443, 5.395], [-0.004, 4.354, 5.382], [-1.546, 1.088, 5.371], [-1.552, 2.179, 6.904], [-0.016, 3.262, 6.906], [-3.088, 7.62, 6.93], [1.534, 2.177, 6.944], [-3.085, 3.27, 6.944], [-1.554, 6.542, 6.968], [1.515, 5.423, 8.395], [-0.032, 4.378, 8.424], [-4.615, 5.418, 8.496], [-0.018, 0.004, 8.478], [-3.069, 4.345, 8.502], [-1.564, 5.469, 8.547], [-0.04, 3.222, 9.855], [1.521, 2.221, 9.986], [-1.475, 2.067, 9.969], [-3.112, 7.681, 10.028], [-3.04, 3.19, 10.018], [-1.578, 6.575, 10.154], [0.211, 4.042, 11.591], [-0.615, 0.472, 11.59], [-3.058, 4.144, 11.715], [-4.312, 6.257, 12.331], [-1.4, 5.711, 12.504], [-2.138, 8.2, 13.178], [-1.985, 1.619, 13.277], [0.768, 2.444, 14.445], [-2.379, 4.408, 14.542], [-0.009, 4.747, 15.128], [-2.932, 6.781, 14.99], [-1.381, 2.443, 15.583], [-4.595, 4.681, 15.555], [2.197, 4.367, 16.32], [-0.858, 6.691, 16.405], [-0.48, 3.82, 17.502], [-3.593, 6.0, 17.416], [0.112, 1.376, 18.152], [-2.94, 3.584, 18.224], [1.662, 3.574, 18.716], [-1.468, 5.796, 18.711], [-2.003, 1.653, 19.411], [-5.109, 3.833, 19.465], [0.717, 2.226, 20.502], [-2.417, 4.46, 20.542], [0.06, 4.74, 21.237], [-2.945, 6.865, 21.358]]}}, {"contact_face": "(100)", "contact_strains_percent": [5.1, -5.4], "area_angstrom2": 67.0, "formula": "C70Ge36Ir34Si74", "electron_barrier_eV": 1.01, "hole_barrier_eV": 1.21, "interface_energy_J_per_m2": 1.82, "rough_electron_barriers_at_the_semiconductors_upper_and_lower_faces_from_the_field_in_its_middle_eV": [0.88, 1.15], "k_mesh": [4, 4, 1], "largest_force_eV_per_angstrom": 0.071, "relaxation_settled": true, "thickest_mixed_layer_angstrom": 0.0, "contact_atoms": 70, "contact_atoms_over_3.6_angstrom_from_the_semiconductors": 49, "structure_from_the_learned_potential": {"lattice_angstrom": [[-6.157, 4.354, 0.0], [-3.079, -8.707, 0.0], [-1.662, 1.18, 39.654]], "species": ["Ir", "Ir", "Ir", "Ir", "Ir", "Ge", "Ge", "Ge", "Ge", "Ge", "Ge", "Ir", "Ir", "Ir", "Ir", "Ir", "Si", "Si", "Si", "Si", "Si", "Si", "C", "C", "Si", "Si", "C", "Si", "C", "C", "C", "C", "C", "Si", "Si", "Si", "C", "Si", "C", "Si", "Si", "C", "Si", "C", "Si", "C", "Si", "C", "Si", "C", "Si", "C", "Si", "C", "Si", "C", "Si", "C", "Si", "C", "Si", "C", "Si", "C", "Si", "C", "Si", "C", "Si", "C", "Si", "C", "Si", "C", "Si", "C", "Si", "C", "Si", "C", "Si", "C", "Si", "C", "Si", "C", "Si", "C", "Si", "C", "Si", "C", "Si", "C", "Si", "C", "Si", "C", "Si", "C", "Si", "C", "Si", "C", "Si", "C", "Si", "C", "Si", "C", "Si", "C", "Si", "C", "Si", "C", "Si", "C", "Si", "C", "Si", "C", "Si", "Si", "Si", "C", "Si", "C", "C", "C", "C", "Si", "C", "C", "C", "Si", "C", "Si", "Si", "Si", "C", "Si", "Si", "Si", "C", "Si", "C", "Si", "C", "C", "Si", "C", "C", "C", "Si", "C", "C", "Si", "Si", "Si", "Ge", "Ge", "Ge", "Ge", "Ge", "Ge", "Ir", "Ir", "Ir", "Ir", "Ir", "Ir", "Ge", "Ge", "Ge", "Ge", "Ge", "Ge", "Ir", "Ir", "Ir", "Ir", "Ir", "Ir", "Ge", "Ge", "Ge", "Ge", "Ge", "Ge", "Ir", "Ir", "Ir", "Ir", "Ir", "Ir", "Ge", "Ge", "Ge", "Ge", "Ge", "Ge", "Ir", "Ir", "Ir", "Ir", "Ir", "Ir", "Ge", "Ge", "Ge", "Ge", "Ge", "Ge"], "cartesian_positions_angstrom": [[-7.739, -1.039, -13.817], [-1.346, -2.239, -13.625], [-4.681, 0.443, -13.494], [-4.945, -6.856, -13.601], [-4.454, -3.751, -13.666], [-0.349, -0.14, -12.72], [-6.539, -2.974, -12.738], [-3.57, -1.666, -12.581], [-6.808, 0.295, -12.063], [-3.452, -5.456, -12.152], [-3.666, 1.887, -11.694], [-4.522, -7.391, -10.751], [-1.87, -2.378, -10.741], [-7.827, -3.439, -10.766], [-4.799, -2.985, -10.721], [-5.234, 0.43, -10.254], [-6.421, 3.729, -10.071], [-3.078, -4.321, -10.01], [-3.038, -0.27, -9.95], [-6.138, -4.837, -10.118], [-7.636, -2.118, -8.676], [-4.586, -6.566, -8.518], [-6.122, -0.953, -8.545], [-3.061, -5.398, -8.492], [-4.666, -2.109, -8.502], [-4.693, 2.004, -8.466], [-6.201, -5.578, -8.437], [-1.586, -2.172, -8.382], [-6.163, 3.182, -8.337], [-3.084, -1.09, -8.278], [-7.677, -3.227, -7.023], [-4.593, -7.616, -6.934], [-4.64, -3.281, -6.972], [-6.158, -0.01, -6.944], [-6.178, -4.367, -6.975], [-3.092, -4.352, -6.932], [-1.552, -3.3, -6.9], [-9.206, -4.33, -6.932], [-4.627, 1.067, -6.851], [-3.079, 0.029, -6.846], [-4.626, -2.189, -5.407], [-6.162, -5.432, -5.398], [-4.622, 2.19, -5.374], [-6.16, -1.098, -5.393], [-1.535, -2.174, -5.38], [-3.08, -5.443, -5.394], [-4.616, -6.521, -5.397], [-3.078, -1.1, -5.353], [-7.691, -2.179, -5.425], [-6.153, 3.282, -5.38], [-3.079, 0.0, -3.848], [-4.618, -3.265, -3.848], [-6.157, -4.354, -3.848], [-4.618, 1.088, -3.848], [0.0, 0.0, -3.848], [-1.539, -3.265, -3.848], [-3.079, -4.354, -3.848], [-1.539, 1.088, -3.848], [-6.157, 0.0, -3.848], [-7.696, -3.265, -3.848], [-4.618, -6.531, -2.309], [-3.079, -1.088, -2.309], [-4.618, -2.177, -2.309], [-6.157, -5.442, -2.309], [-7.696, -2.177, -2.309], [-6.157, 3.265, -2.309], [-1.539, -2.177, -2.309], [-3.079, -5.442, -2.309], [-4.618, 2.177, -2.309], [-6.157, -1.088, -2.309], [-3.079, -4.354, -0.77], [-1.539, 1.088, -0.77], [-3.079, 0.0, -0.77], [-4.618, -3.265, -0.77], [-6.157, 0.0, -0.77], [-7.696, -3.265, -0.77], [0.0, 0.0, -0.77], [-1.539, -3.265, -0.77], [-6.157, -4.354, -0.77], [-4.618, 1.088, -0.77], [-1.539, -2.177, 0.77], [-3.079, -5.442, 0.77], [-4.618, -6.531, 0.77], [-3.079, -1.088, 0.77], [-4.618, 2.177, 0.77], [-6.157, -1.088, 0.77], [-7.696, -2.177, 0.77], [-6.157, 3.265, 0.77], [-4.618, -2.177, 0.77], [-6.157, -5.442, 0.77], [0.0, 0.0, 2.309], [-1.539, -3.265, 2.309], [-3.079, -4.354, 2.309], [-1.539, 1.088, 2.309], [-6.157, -4.354, 2.309], [-4.618, 1.088, 2.309], [-6.157, 0.0, 2.309], [-7.696, -3.265, 2.309], [-3.079, 0.0, 2.309], [-4.618, -3.265, 2.309], [-7.696, -2.177, 3.848], [-6.157, 3.265, 3.848], [-1.539, -2.177, 3.848], [-3.079, -5.442, 3.848], [-4.618, -2.177, 3.848], [-6.157, -5.442, 3.848], [-4.618, 2.177, 3.848], [-6.157, -1.088, 3.848], [-4.618, -6.531, 3.848], [-3.079, -1.088, 3.848], [-6.154, -0.003, 5.39], [-7.696, -3.263, 5.39], [0.0, 0.003, 5.378], [-1.539, -3.271, 5.378], [-3.079, -0.001, 5.394], [-4.617, -3.266, 5.395], [-6.158, -4.354, 5.397], [-4.616, 1.087, 5.391], [-3.079, -4.357, 5.395], [-1.541, 1.09, 5.387], [-1.54, -2.182, 6.909], [-6.157, 3.262, 6.899], [-4.621, -6.529, 6.929], [-7.694, -2.176, 6.936], [-4.619, 2.174, 6.935], [-6.152, -1.094, 6.932], [-4.614, -2.185, 6.945], [-3.081, -5.445, 6.944], [-3.077, -1.089, 6.941], [-6.16, -5.439, 6.947], [-1.547, -3.281, 8.428], [-3.073, -8.7, 8.423], [-4.613, -7.611, 8.463], [-7.694, -3.261, 8.477], [-4.618, 1.081, 8.479], [-6.161, -0.009, 8.471], [-4.617, -3.268, 8.496], [-3.078, 0.006, 8.49], [-3.079, -4.36, 8.498], [-6.157, -4.354, 8.504], [-6.157, 3.234, 9.894], [-1.553, -2.168, 9.925], [-4.602, -6.513, 10.008], [-4.61, 2.169, 10.028], [-6.173, -1.11, 10.028], [-7.708, -2.192, 10.043], [-3.085, -1.086, 10.038], [-4.617, -2.173, 10.048], [-6.146, -5.459, 10.055], [-3.059, -5.435, 10.079], [-0.074, -0.086, 11.418], [-1.524, -3.184, 11.442], [-1.541, 1.068, 11.465], [-7.729, -3.401, 11.488], [-6.196, 0.056, 11.496], [-4.611, -3.269, 11.54], [-4.626, 1.046, 11.543], [-3.078, -0.014, 11.628], [-6.117, -4.405, 11.644], [-3.036, -4.301, 11.656], [-1.066, -1.767, 12.855], [-4.577, -6.827, 13.249], [-7.705, -3.101, 13.386], [-4.197, -2.658, 13.42], [-4.387, 1.6, 13.469], [-6.926, -0.469, 13.719], [-6.185, -5.106, 13.942], [-3.201, -4.963, 13.953], [-2.939, -0.596, 13.986], [-6.401, 1.663, 14.894], [-3.239, -8.122, 14.926], [-6.035, -2.465, 14.985], [-5.154, -0.337, 15.87], [-2.348, 1.04, 15.926], [-8.282, -2.029, 16.187], [-2.162, -2.55, 16.476], [-5.185, -4.221, 16.5], [-5.372, 3.286, 16.534], [-2.989, -4.574, 17.487], [-6.348, -6.089, 17.495], [-6.11, 1.159, 17.67], [-3.325, -0.542, 17.579], [-6.236, -1.931, 17.677], [-3.584, -7.793, 17.735], [-4.139, -2.622, 18.719], [-7.396, -3.886, 18.671], [-1.137, -1.228, 18.74], [-7.175, -0.416, 19.369], [-4.33, -6.083, 19.344], [-4.207, 0.982, 19.365], [-3.175, -4.188, 20.333], [-6.567, -5.595, 20.338], [-6.343, 1.629, 20.479], [-3.047, -1.05, 20.437], [-6.076, -2.485, 20.444], [-3.235, -8.253, 20.462], [-5.21, -0.478, 21.606], [-8.345, -1.935, 21.439], [-2.276, 1.084, 21.472], [-2.1, -2.622, 22.19], [-5.324, -4.141, 22.104], [-5.359, 3.301, 22.135], [-3.133, -4.658, 23.09], [-6.316, -6.128, 23.184], [-6.021, 1.186, 23.272], [-3.14, -0.536, 23.233], [-6.484, -2.059, 23.203], [-3.391, -7.781, 23.31], [-4.22, -2.546, 24.165], [-7.419, -4.035, 24.395], [-1.024, -1.079, 24.47], [-7.226, -0.37, 24.789], [-4.384, -6.14, 24.828], [-4.168, 0.95, 24.958]]}, "structure_relaxed_in_r2scan": {"lattice_angstrom": [[-6.157, 4.354, 0.0], [-3.079, -8.707, 0.0], [-1.667, 1.212, 39.594]], "species": ["Ir", "Ir", "Ir", "Ir", "Ir", "Ge", "Ge", "Ge", "Ge", "Ge", "Ge", "Ir", "Ir", "Ir", "Ir", "Ir", "Si", "Si", "Si", "Si", "Si", "Si", "C", "C", "Si", "Si", "C", "Si", "C", "C", "C", "C", "C", "Si", "Si", "Si", "C", "Si", "C", "Si", "Si", "C", "Si", "C", "Si", "C", "Si", "C", "Si", "C", "Si", "C", "Si", "C", "Si", "C", "Si", "C", "Si", "C", "Si", "C", "Si", "C", "Si", "C", "Si", "C", "Si", "C", "Si", "C", "Si", "C", "Si", "C", "Si", "C", "Si", "C", "Si", "C", "Si", "C", "Si", "C", "Si", "C", "Si", "C", "Si", "C", "Si", "C", "Si", "C", "Si", "C", "Si", "C", "Si", "C", "Si", "C", "Si", "C", "Si", "C", "Si", "C", "Si", "C", "Si", "C", "Si", "C", "Si", "C", "Si", "C", "Si", "C", "Si", "Si", "Si", "C", "Si", "C", "C", "C", "C", "Si", "C", "C", "C", "Si", "C", "Si", "Si", "Si", "C", "Si", "Si", "Si", "C", "Si", "C", "Si", "C", "C", "Si", "C", "C", "C", "Si", "C", "C", "Si", "Si", "Si", "Ge", "Ge", "Ge", "Ge", "Ge", "Ge", "Ir", "Ir", "Ir", "Ir", "Ir", "Ir", "Ge", "Ge", "Ge", "Ge", "Ge", "Ge", "Ir", "Ir", "Ir", "Ir", "Ir", "Ir", "Ge", "Ge", "Ge", "Ge", "Ge", "Ge", "Ir", "Ir", "Ir", "Ir", "Ir", "Ir", "Ge", "Ge", "Ge", "Ge", "Ge", "Ge", "Ir", "Ir", "Ir", "Ir", "Ir", "Ir", "Ge", "Ge", "Ge", "Ge", "Ge", "Ge"], "cartesian_positions_angstrom": [[-7.84, -1.136, -13.72], [-1.42, -2.371, -13.668], [-4.636, 0.424, -13.449], [-4.902, -6.97, -13.549], [-4.499, -3.839, -13.605], [-0.418, -0.284, -12.682], [-6.576, -3.044, -12.749], [-3.624, -1.736, -12.616], [-6.758, 0.294, -12.09], [-3.538, -5.506, -12.033], [-3.673, 1.902, -11.651], [-4.553, -7.533, -10.778], [-1.861, -2.358, -10.787], [-7.907, -3.314, -10.782], [-4.823, -2.948, -10.704], [-5.283, 0.289, -10.206], [-6.384, 3.718, -10.045], [-3.074, -4.247, -9.97], [-3.087, -0.356, -9.941], [-6.272, -4.769, -10.136], [-7.652, -2.088, -8.646], [-4.599, -6.574, -8.57], [-6.116, -0.975, -8.498], [-3.076, -5.38, -8.495], [-4.666, -2.128, -8.449], [-4.694, 1.993, -8.45], [-6.218, -5.576, -8.481], [-1.593, -2.174, -8.391], [-6.151, 3.161, -8.335], [-3.093, -1.11, -8.254], [-7.677, -3.227, -7.028], [-4.598, -7.612, -6.955], [-4.648, -3.296, -6.949], [-6.162, -0.006, -6.915], [-6.186, -4.382, -6.978], [-3.093, -4.355, -6.918], [-1.551, -3.298, -6.903], [-9.209, -4.327, -6.931], [-4.625, 1.061, -6.85], [-3.078, 0.022, -6.84], [-4.627, -2.189, -5.396], [-6.166, -5.438, -5.4], [-4.624, 2.189, -5.373], [-6.161, -1.102, -5.383], [-1.536, -2.171, -5.381], [-3.082, -5.448, -5.391], [-4.617, -6.524, -5.404], [-3.076, -1.101, -5.348], [-7.693, -2.179, -5.42], [-6.153, 3.284, -5.385], [-3.079, 0.0, -3.848], [-4.618, -3.265, -3.848], [-6.157, -4.354, -3.848], [-4.618, 1.088, -3.848], [0.0, 0.0, -3.848], [-1.539, -3.265, -3.848], [-3.079, -4.354, -3.848], [-1.539, 1.088, -3.848], [-6.157, 0.0, -3.848], [-7.696, -3.265, -3.848], [-4.618, -6.531, -2.309], [-3.079, -1.088, -2.309], [-4.618, -2.177, -2.309], [-6.157, -5.442, -2.309], [-7.696, -2.177, -2.309], [-6.157, 3.265, -2.309], [-1.539, -2.177, -2.309], [-3.079, -5.442, -2.309], [-4.618, 2.177, -2.309], [-6.157, -1.088, -2.309], [-3.079, -4.354, -0.77], [-1.539, 1.088, -0.77], [-3.079, 0.0, -0.77], [-4.618, -3.265, -0.77], [-6.157, 0.0, -0.77], [-7.696, -3.265, -0.77], [0.0, 0.0, -0.77], [-1.539, -3.265, -0.77], [-6.157, -4.354, -0.77], [-4.618, 1.088, -0.77], [-1.539, -2.177, 0.77], [-3.079, -5.442, 0.77], [-4.618, -6.531, 0.77], [-3.079, -1.088, 0.77], [-4.618, 2.177, 0.77], [-6.157, -1.088, 0.77], [-7.696, -2.177, 0.77], [-6.157, 3.265, 0.77], [-4.618, -2.177, 0.77], [-6.157, -5.442, 0.77], [0.0, 0.0, 2.309], [-1.539, -3.265, 2.309], [-3.079, -4.354, 2.309], [-1.539, 1.088, 2.309], [-6.157, -4.354, 2.309], [-4.618, 1.088, 2.309], [-6.157, 0.0, 2.309], [-7.696, -3.265, 2.309], [-3.079, 0.0, 2.309], [-4.618, -3.265, 2.309], [-7.696, -2.177, 3.848], [-6.157, 3.265, 3.848], [-1.539, -2.177, 3.848], [-3.079, -5.442, 3.848], [-4.618, -2.177, 3.848], [-6.157, -5.442, 3.848], [-4.618, 2.177, 3.848], [-6.157, -1.088, 3.848], [-4.618, -6.531, 3.848], [-3.079, -1.088, 3.848], [-6.152, -0.002, 5.387], [-7.694, -3.262, 5.392], [0.002, 0.004, 5.374], [-1.537, -3.27, 5.376], [-3.078, -0.0, 5.393], [-4.614, -3.268, 5.395], [-6.156, -4.353, 5.396], [-4.614, 1.088, 5.391], [-3.076, -4.357, 5.394], [-1.54, 1.091, 5.388], [-1.536, -2.178, 6.9], [-6.153, 3.264, 6.894], [-4.617, -6.529, 6.928], [-7.69, -2.174, 6.936], [-4.616, 2.176, 6.931], [-6.148, -1.094, 6.928], [-4.609, -2.182, 6.939], [-3.078, -5.445, 6.947], [-3.072, -1.087, 6.943], [-6.155, -5.439, 6.95], [-1.538, -3.278, 8.415], [-3.065, -8.698, 8.411], [-4.604, -7.608, 8.467], [-7.692, -3.256, 8.481], [-4.615, 1.084, 8.478], [-6.157, -0.007, 8.46], [-4.61, -3.264, 8.494], [-3.072, 0.013, 8.489], [-3.069, -4.354, 8.493], [-6.153, -4.346, 8.501], [-6.15, 3.236, 9.877], [-1.543, -2.163, 9.901], [-4.593, -6.508, 10.006], [-4.606, 2.166, 10.023], [-6.168, -1.11, 10.012], [-7.701, -2.191, 10.048], [-3.068, -1.077, 10.043], [-4.614, -2.164, 10.036], [-6.14, -5.463, 10.05], [-3.05, -5.426, 10.086], [-0.07, -0.081, 11.395], [-1.512, -3.167, 11.42], [-1.516, 1.099, 11.484], [-7.716, -3.422, 11.496], [-6.192, 0.052, 11.477], [-4.629, -3.258, 11.54], [-4.614, 1.033, 11.537], [-3.053, 0.004, 11.633], [-6.11, -4.427, 11.635], [-3.034, -4.256, 11.638], [-1.067, -1.771, 12.801], [-4.434, -6.709, 13.231], [-7.688, -3.326, 13.411], [-4.297, -2.616, 13.411], [-4.403, 1.488, 13.492], [-6.931, -0.571, 13.66], [-6.204, -5.24, 14.005], [-3.167, -4.78, 13.982], [-2.921, -0.693, 14.02], [-6.515, 1.62, 14.848], [-3.295, -8.165, 14.918], [-6.119, -2.512, 14.996], [-5.312, -0.356, 15.868], [-2.376, 1.094, 15.87], [-8.379, -1.995, 16.133], [-2.272, -2.536, 16.39], [-5.243, -4.204, 16.547], [-5.425, 3.21, 16.463], [-3.009, -4.542, 17.497], [-6.42, -6.108, 17.466], [-6.24, 1.157, 17.644], [-3.4, -0.542, 17.449], [-6.317, -1.946, 17.673], [-3.649, -7.802, 17.679], [-4.218, -2.588, 18.709], [-7.474, -3.911, 18.636], [-1.197, -1.215, 18.712], [-7.248, -0.428, 19.357], [-4.387, -6.083, 19.294], [-4.26, 0.955, 19.295], [-3.247, -4.168, 20.317], [-6.648, -5.626, 20.298], [-6.381, 1.606, 20.445], [-3.097, -1.059, 20.359], [-6.169, -2.499, 20.424], [-3.288, -8.259, 20.43], [-5.268, -0.519, 21.589], [-8.424, -1.924, 21.396], [-2.332, 1.068, 21.423], [-2.143, -2.662, 22.164], [-5.394, -4.157, 22.036], [-5.385, 3.27, 22.068], [-3.233, -4.695, 23.086], [-6.353, -6.145, 23.154], [-6.017, 1.192, 23.256], [-3.189, -0.554, 23.154], [-6.623, -2.058, 23.19], [-3.343, -7.819, 23.273], [-4.317, -2.574, 24.108], [-7.411, -4.092, 24.383], [-1.053, -1.112, 24.405], [-7.347, -0.296, 24.714], [-4.386, -6.202, 24.758], [-4.177, 0.904, 24.908]]}}, {"contact_face": "(011)", "contact_strains_percent": [4.3, -4.2], "area_angstrom2": 40.2, "formula": "C48Ge15Ir15Si49", "electron_barrier_eV": 1.06, "hole_barrier_eV": 1.17, "interface_energy_J_per_m2": 2.02, "rough_electron_barriers_at_the_semiconductors_upper_and_lower_faces_from_the_field_in_its_middle_eV": [0.92, 1.19], "k_mesh": [6, 4, 1], "largest_force_eV_per_angstrom": 0.08, "relaxation_settled": true, "thickest_mixed_layer_angstrom": 0.3, "contact_atoms": 30, "contact_atoms_over_3.6_angstrom_from_the_semiconductors": 14, "structure_from_the_learned_potential": {"lattice_angstrom": [[3.079, 4.354, 0.0], [-6.157, 4.354, 0.0], [2.262, 0.194, 37.148]], "species": ["Ge", "Ge", "Ge", "Ge", "Ir", "Ir", "Ge", "Ir", "Ge", "Si", "C", "Si", "Si", "C", "C", "C", "Si", "C", "Si", "Si", "C", "Si", "Si", "C", "Si", "C", "C", "C", "C", "Si", "Si", "Si", "C", "Si", "C", "Si", "C", "Si", "C", "Si", "C", "Si", "C", "Si", "C", "Si", "C", "Si", "C", "Si", "C", "Si", "C", "Si", "C", "Si", "C", "Si", "C", "Si", "C", "Si", "C", "Si", "C", "Si", "C", "Si", "C", "Si", "C", "Si", "C", "Si", "C", "Si", "C", "Si", "C", "Si", "C", "Si", "Si", "C", "C", "Si", "C", "C", "C", "Si", "Si", "Si", "C", "Si", "C", "C", "Si", "C", "Si", "C", "C", "Si", "Si", "Si", "C", "Ge", "Si", "Ir", "Ir", "Ir", "Ir", "Ge", "Ge", "Ge", "Ge", "Ir", "Ir", "Ir", "Ir", "Ge", "Ge", "Ge", "Ge", "Ir", "Ir", "Ir", "Ir"], "cartesian_positions_angstrom": [[0.733, 4.427, -16.078], [-2.154, 7.149, -16.053], [0.987, 1.48, -14.877], [-2.255, 3.69, -14.716], [-1.457, 1.346, -14.055], [-1.352, 6.264, -13.919], [-0.101, 4.246, -13.188], [-3.793, 4.74, -13.195], [-2.966, 8.282, -13.192], [-1.577, 2.227, -11.674], [0.044, 3.185, -11.557], [-4.545, 6.396, -11.545], [-1.508, 6.603, -11.55], [-3.078, 3.358, -11.547], [-3.111, 7.558, -11.396], [-1.555, 1.107, -10.082], [0.014, 4.344, -10.042], [-1.515, 5.432, -10.04], [-3.071, 4.368, -10.012], [-0.02, 0.015, -9.98], [-4.633, 5.418, -9.943], [-1.546, 2.185, -8.507], [-1.531, 6.534, -8.49], [0.002, 3.266, -8.486], [1.537, 2.175, -8.45], [-3.073, 3.27, -8.465], [-3.085, 7.616, -8.448], [-1.538, 1.09, -6.95], [-1.54, 5.445, -6.939], [-0.002, 4.356, -6.945], [-3.078, 4.353, -6.93], [0.001, -0.002, -6.922], [-4.619, 5.44, -6.911], [-1.539, 6.53, -5.394], [-3.078, 3.264, -5.387], [-4.618, 6.532, -5.385], [-3.079, 7.618, -5.381], [-1.539, 2.176, -5.4], [-0.0, 3.269, -5.394], [-3.079, 4.354, -3.848], [-1.539, 5.442, -3.848], [-6.157, 4.354, -3.848], [-4.618, 5.442, -3.848], [0.0, 4.354, -3.848], [-1.539, 1.088, -3.848], [-1.539, 6.531, -2.309], [-3.079, 3.265, -2.309], [-4.618, 6.531, -2.309], [-3.079, 7.619, -2.309], [-1.539, 2.177, -2.309], [0.0, 3.265, -2.309], [-3.079, 4.354, -0.77], [-1.539, 5.442, -0.77], [-6.157, 4.354, -0.77], [-4.618, 5.442, -0.77], [0.0, 4.354, -0.77], [-1.539, 1.088, -0.77], [-1.539, 6.531, 0.77], [-3.079, 3.265, 0.77], [-4.618, 6.531, 0.77], [-3.079, 7.619, 0.77], [-1.539, 2.177, 0.77], [0.0, 3.265, 0.77], [-3.079, 4.354, 2.309], [-1.539, 5.442, 2.309], [-6.157, 4.354, 2.309], [-4.618, 5.442, 2.309], [0.0, 4.354, 2.309], [-1.539, 1.088, 2.309], [-1.539, 6.531, 3.848], [-3.079, 3.265, 3.848], [-4.618, 6.531, 3.848], [-3.079, 7.619, 3.848], [-1.539, 2.177, 3.848], [0.0, 3.265, 3.848], [-3.077, 4.35, 5.395], [-1.541, 5.443, 5.388], [-6.158, 4.355, 5.39], [-4.617, 5.439, 5.377], [-0.001, 4.355, 5.391], [-1.539, 1.091, 5.398], [1.541, 2.174, 6.909], [-1.544, 6.53, 6.932], [-3.083, 7.622, 6.928], [0.001, 3.266, 6.928], [-1.537, 2.176, 6.954], [-3.077, 3.261, 6.944], [-4.614, 5.425, 8.419], [-1.541, 5.446, 8.464], [-0.002, 4.362, 8.468], [-0.005, 0.003, 8.48], [-3.071, 4.345, 8.495], [-1.541, 1.097, 8.513], [1.537, 2.175, 9.921], [0.014, 3.247, 9.979], [-3.09, 7.607, 10.007], [-1.544, 6.547, 10.006], [-3.08, 3.249, 10.077], [-1.537, 2.17, 10.107], [-4.659, 5.417, 11.366], [-1.527, 5.391, 11.422], [-0.027, 4.32, 11.525], [-3.113, 4.406, 11.602], [-3.052, 8.642, 11.619], [-1.498, 1.079, 11.67], [1.388, 2.165, 12.969], [-1.455, 5.587, 13.258], [-0.927, 2.738, 13.274], [-2.782, 7.466, 13.809], [0.733, 4.835, 13.896], [-3.46, 4.66, 14.089], [0.028, 0.913, 14.868], [-3.033, 2.502, 15.056], [-0.111, 3.756, 15.928], [-2.828, 6.242, 16.055], [-2.341, 3.98, 16.944], [2.178, 3.983, 16.897], [0.963, 1.598, 17.007], [-0.588, 5.988, 17.323], [-4.703, 3.773, 17.988], [-1.32, 1.858, 18.1], [1.652, 2.973, 19.113], [-1.613, 4.636, 19.232], [-3.965, 5.07, 20.15], [0.653, 5.029, 20.293], [-0.528, 2.582, 20.344], [-2.105, 6.978, 20.131]]}, "structure_relaxed_in_r2scan": {"lattice_angstrom": [[3.079, 4.354, 0.0], [-6.157, 4.354, 0.0], [2.253, 0.226, 37.027]], "species": ["Ge", "Ge", "Ge", "Ge", "Ir", "Ir", "Ge", "Ir", "Ge", "Si", "C", "Si", "Si", "C", "C", "C", "Si", "C", "Si", "Si", "C", "Si", "Si", "C", "Si", "C", "C", "C", "C", "Si", "Si", "Si", "C", "Si", "C", "Si", "C", "Si", "C", "Si", "C", "Si", "C", "Si", "C", "Si", "C", "Si", "C", "Si", "C", "Si", "C", "Si", "C", "Si", "C", "Si", "C", "Si", "C", "Si", "C", "Si", "C", "Si", "C", "Si", "C", "Si", "C", "Si", "C", "Si", "C", "Si", "C", "Si", "C", "Si", "C", "Si", "Si", "C", "C", "Si", "C", "C", "C", "Si", "Si", "Si", "C", "Si", "C", "C", "Si", "C", "Si", "C", "C", "Si", "Si", "Si", "C", "Ge", "Si", "Ir", "Ir", "Ir", "Ir", "Ge", "Ge", "Ge", "Ge", "Ir", "Ir", "Ir", "Ir", "Ge", "Ge", "Ge", "Ge", "Ir", "Ir", "Ir", "Ir"], "cartesian_positions_angstrom": [[0.74, 4.379, -16.075], [-2.154, 7.093, -16.0], [1.001, 1.529, -14.806], [-2.188, 3.774, -14.699], [-1.398, 1.371, -14.043], [-1.269, 6.26, -13.894], [-0.003, 4.169, -13.245], [-3.715, 4.796, -13.145], [-2.887, 8.318, -13.145], [-1.576, 2.224, -11.683], [0.045, 3.185, -11.56], [-4.549, 6.404, -11.509], [-1.543, 6.576, -11.532], [-3.108, 3.329, -11.549], [-3.114, 7.564, -11.384], [-1.561, 1.112, -10.088], [0.014, 4.339, -10.041], [-1.529, 5.417, -10.04], [-3.092, 4.361, -10.008], [-0.027, 0.018, -9.961], [-4.641, 5.418, -9.928], [-1.552, 2.187, -8.508], [-1.541, 6.531, -8.486], [-0.004, 3.267, -8.484], [1.528, 2.176, -8.44], [-3.084, 3.266, -8.466], [-3.093, 7.613, -8.442], [-1.542, 1.09, -6.953], [-1.546, 5.442, -6.939], [-0.006, 4.356, -6.943], [-3.086, 4.353, -6.928], [-0.003, -0.002, -6.917], [-4.625, 5.441, -6.906], [-1.542, 6.53, -5.394], [-3.081, 3.264, -5.387], [-4.621, 6.532, -5.382], [-3.082, 7.618, -5.379], [-1.542, 2.177, -5.4], [-0.003, 3.269, -5.394], [-3.079, 4.354, -3.848], [-1.539, 5.442, -3.848], [-6.157, 4.354, -3.848], [-4.618, 5.442, -3.848], [0.0, 4.354, -3.848], [-1.539, 1.088, -3.848], [-1.539, 6.531, -2.309], [-3.079, 3.265, -2.309], [-4.618, 6.531, -2.309], [-3.079, 7.619, -2.309], [-1.539, 2.177, -2.309], [0.0, 3.265, -2.309], [-3.079, 4.354, -0.77], [-1.539, 5.442, -0.77], [-6.157, 4.354, -0.77], [-4.618, 5.442, -0.77], [0.0, 4.354, -0.77], [-1.539, 1.088, -0.77], [-1.539, 6.531, 0.77], [-3.079, 3.265, 0.77], [-4.618, 6.531, 0.77], [-3.079, 7.619, 0.77], [-1.539, 2.177, 0.77], [0.0, 3.265, 0.77], [-3.079, 4.354, 2.309], [-1.539, 5.442, 2.309], [-6.157, 4.354, 2.309], [-4.618, 5.442, 2.309], [0.0, 4.354, 2.309], [-1.539, 1.088, 2.309], [-1.539, 6.531, 3.848], [-3.079, 3.265, 3.848], [-4.618, 6.531, 3.848], [-3.079, 7.619, 3.848], [-1.539, 2.177, 3.848], [0.0, 3.265, 3.848], [-3.077, 4.352, 5.394], [-1.54, 5.444, 5.388], [-6.158, 4.355, 5.389], [-4.618, 5.44, 5.378], [-0.001, 4.355, 5.39], [-1.54, 1.092, 5.401], [1.541, 2.174, 6.909], [-1.544, 6.531, 6.928], [-3.084, 7.622, 6.932], [0.002, 3.267, 6.93], [-1.538, 2.178, 6.952], [-3.078, 3.261, 6.947], [-4.615, 5.43, 8.425], [-1.542, 5.447, 8.463], [-0.002, 4.363, 8.467], [-0.005, 0.006, 8.48], [-3.074, 4.352, 8.491], [-1.543, 1.098, 8.516], [1.534, 2.179, 9.922], [0.012, 3.248, 9.983], [-3.091, 7.61, 10.013], [-1.547, 6.546, 9.996], [-3.088, 3.256, 10.077], [-1.545, 2.174, 10.102], [-4.661, 5.432, 11.379], [-1.53, 5.39, 11.411], [-0.027, 4.33, 11.508], [-3.117, 4.411, 11.598], [-3.048, 8.658, 11.612], [-1.497, 1.082, 11.676], [1.388, 2.176, 12.989], [-1.448, 5.538, 13.239], [-0.954, 2.766, 13.328], [-2.727, 7.439, 13.78], [0.745, 4.841, 13.85], [-3.455, 4.684, 14.108], [0.065, 0.886, 14.812], [-3.101, 2.496, 15.024], [-0.105, 3.738, 15.878], [-2.84, 6.248, 16.071], [-2.326, 3.966, 16.916], [2.176, 3.986, 16.851], [0.934, 1.604, 16.973], [-0.594, 5.975, 17.304], [-4.679, 3.797, 17.952], [-1.312, 1.892, 18.069], [1.641, 2.935, 19.056], [-1.62, 4.597, 19.207], [-3.966, 5.064, 20.097], [0.695, 5.018, 20.088], [-0.524, 2.599, 20.387], [-2.08, 6.934, 20.028]]}}], "notes_on_the_results": {"notes": ["the search could add or remove atoms at the chemical potentials given, as if from a reservoir, and the interface energy includes what that gained; had the two crystals been their only source, with pure elements left over, the same cells would give 2.01 J/m², or less if those elements reacted in turn"]}, "run_times": ["structure search with the learned potential PET-MAD, 3 runs (119 to 214 atoms): 534 to 1,109 s each on 16 vCPUs (Intel Xeon).", "r²SCAN relaxation in our DFT code, 3 runs (119 to 214 atoms): 144 to 358 s each on 16 vCPUs (AMD EPYC, Intel Xeon).", "r²SCAN single point in our DFT code (119 atoms): 282 s on 16 vCPUs (AMD EPYC).", "r²SCAN single point in our DFT code, 2 runs (127 to 214 atoms): 101 to 236 s each on 16 vCPUs (AMD EPYC)."]}